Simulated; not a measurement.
{"formula": "SrNi(CN)4·5H2O", "space_group": "C2/m", "property": "Bader charges", "method": {"name": "r²SCAN+rVV10, with Bader's analysis of the density", "program": "our DFT code", "known_error": "In our tests on over 100 crystals, our DFT code's and VASP's mean charges of an element differed by 0.01 e in the median, and by about 0.3 e at most, in perchlorates, where our DFT code's match a calculation with all the electrons."}, "notes": ["Sites are numbered by element in the order of the structure's list, and are given only where an element's atoms differ by 0.05 e or more.", "A Bader charge is not an oxidation state: in a salt it's usually smaller, and in an alloy it also counts how the atoms share the space.", "Our own script averages the atoms' charges, and gives any maximum of the density on a bond between two like atoms of a non-metal or metalloid to those atoms.", "The remaining notes are on the crystal's structure and ground state.", "The gap in r²SCAN+rVV10 is typically 20 to 30% too narrow, by our tests."], "values": {"mean_charges_e": {"Sr": 1.71, "Ni": 0.77, "C": 0.85, "O": -1.24, "N": -1.46, "H": 0.62}, "charges_of_unlike_sites_e": {"O1": -1.28, "O2": -1.24, "O3": -1.23}, "mean_basin_volumes_Å3": {"Sr": 16.6, "Ni": 12.1, "C": 11.0, "O": 18.3, "N": 19.6, "H": 2.2}}, "structure": {"cell": {"a": 10.314, "b": 15.148, "c": 6.833, "beta": 97.12}, "sites": [["Sr", "4g", 0, 0.3716, 0], ["Ni", "2a", 0, 0, 0], ["Ni", "2c", 0, 0, 0.5], ["C", "4g", 0, 0.1208, 0], ["C", "4h", 0, 0.121, 0.5], ["C", "4i", 0.1733, 0, 0.9656], ["C", "4i", 0.173, 0, 0.4743], ["O", "4i", 0.4934, 0, 0.2515], ["O", "8j", 0.1533, 0.3193, 0.3156], ["O", "8j", 0.188, 0.3232, 0.802], ["N", "4g", 0, 0.1975, 0], ["N", "4h", 0, 0.1978, 0.5], ["N", "4i", 0.2845, 0, 0.9509], ["N", "4i", 0.2849, 0, 0.4654], ["H", "4i", 0.4165, 0, 0.3229], ["H", "4i", 0.4297, 0, 0.6495], ["H", "8j", 0.1024, 0.2789, 0.3889], ["H", "8j", 0.1901, 0.3619, 0.4125], ["H", "8j", 0.2157, 0.2641, 0.7692], ["H", "8j", 0.2307, 0.1465, 0.1574]], "relaxed_in": "r²SCAN+rVV10", "starting_structure": "a calculated one from the Open Quantum Materials Database"}, "ground_state": {"method": "r²SCAN+rVV10", "program": "our DFT code", "energy_above_hull_meV_per_atom": 178, "magnetic_order": "none"}, "run_times": {"this_property": ["Our DFT code, r²SCAN+rVV10 single point with Bader charges (50 atoms, 80 k-points): 41 s on 16 vCPUs (AMD EPYC)."]}}